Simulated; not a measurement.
{"formula": "BaPt2Si2", "space_group": "Fddd", "property": "optical response and colour of a metal", "method": {"name": "r²SCAN", "program": "dft", "known_error": "In our tests on 21 metals, its reflectance near 633 nm missed the measured one by 4 percentage points in the median, but by 19 to 28 in copper, TiN and AuAl₂, and in an earlier test by 38 in VN."}, "notes": ["The spectrum is that of independent particles, without local fields or spin–orbit coupling. The free electrons' damping isn't calculated, but taken as 0.1 eV. The transitions between bands are smeared by 0.1 eV, and their lifetimes, which would smooth peaks and dips, are left out.", "A reflectance is a flat surface's at normal incidence, and the colour is that of its mirror reflection in daylight. They and ε are means over polarisations. The film is free-standing and has that mean ε, and the sunlight is AM1.5G. The sphere is far smaller than the wavelength, and a value for a range is a mean over photon energy.", "The lowest plasmon is taken as the first energy at which ε₁ rises through zero with an ε₂ under 2, or under 5 if that zero is sharp. The strongest peak of energy loss can lie far higher. Over 8 eV ε₁ often grazes zero, so the plasmon can be many eV wide, and another zero could have counted. Its energy hasn't been tested against measurement."], "caution": "The crystal's structure or ground state is in some doubt; see the notes after the results.", "structure": {"origin_choice": 2, "cell": {"a": 6.933, "b": 11.048, "c": 11.443}, "sites": [["Ba", "8a", 0.125, 0.125, 0.125], ["Pt", "16f", 0.125, 0.4909, 0.125], ["Si", "16g", 0.125, 0.125, 0.4557]], "relaxed_in": "r²SCAN", "starting_structure": "a calculated one from the Open Quantum Materials Database"}, "values": {"unscreened_plasma_energy_of_free_electrons_eV": 3.81, "least_unscreened_plasma_energy_over_polarisations_eV": 3.28, "polarisation_of_plasmon_and_onset": "along c", "lowest_plasmon_eV": 12.27, "interband_onset_eV": null, "reflectance_percent": {"450 nm": 44, "550 nm": 55, "633 nm": 57, "650 nm": 58}, "permittivity_at_633_nm": {"ε1": -5.2, "ε2": 12}, "interband_ε2": {"0.5 eV": 73, "0.75 eV": 44, "1 eV": 32, "1.25 eV": 22, "1.5 eV": 16, "2 eV": 12, "3 eV": 5.3, "5 eV": 6.1}, "plasmonic_quality_−ε1/ε2_at_633_nm": 0.42, "colour_CIELAB": {"L*": 79, "a*": -1, "b*": 11, "C*": 11}, "sunlight_absorbed_by_an_opaque_piece_percent": 40, "daylight_through_a_10_nm_film_percent": 39, "width_of_hyperbolic_range_eV": 0.0, "absorption_of_a_small_sphere_in_water_um2_per_um3": {"400 to 700 nm": 32, "700 to 1350 nm": 6.1}, "mean_interband_ε2_from_800_to_2500_nm": 34}, "ground_state": {"method": "r²SCAN", "program": "dft", "energy_above_hull_meV_per_atom": 81, "magnetic_order": "none"}, "notes_on_the_results": {"notes": ["The free electrons' plasma energy is 3.81 eV (3.8 along a, 3.3 along b and 4.3 along c). The plasmon is given for light polarised along c, where the crystal conducts best. That polarisation's ε₁ first rises through zero at 3.13 eV, but with an ε₂ of 4.5 that is too damped to count as a plasmon. With such a loss a zero counts only if its width is under a fifth of its energy, and this one's width is 1.40 eV. The lowest zero that is sharp, or has little loss, is the plasmon at 12.27 eV.", "Up to 8 eV, the mean ε₂ of the transitions between bands has a local peak of 7.0 at 4.0 eV. For light polarised along c, the ε₂ of the transitions between bands is already over 1 at 0.3 eV, the lowest energy that is looked at, so no onset is given. A clear window, in which it stays under 1 just above the plasmon, is looked for only where the plasmon lies under 5 eV.", "At 633 nm, by axis, ε is −5.1 + 12i along a, −1.9 + 15i along b and −8.5 + 10i along c. Depending on the polarisation, it reflects 56% along a, 52% along b and 64% along c, a contrast of 13 points by the unrounded values.", "Between 0.5 and 5 eV, a small sphere of it in water absorbs with its most prominent peak at 2.85 eV, where its cross-section for each volume is 49 μm² per μm³ and ε is −2.4 + 5.0i for the polarisation that absorbs most. The sphere's plasmon needs ε₁ near −3.5 and a small ε₂.", "From 6.28 eV to 7.40 eV, ε₁ is negative for one polarisation and positive for another, and that is the widest of several such stretches. But to count as hyperbolic it has to be larger in size than ε₂ in both, and no such range is 0.05 eV wide. Within that stretch it comes nearest at 7.00 eV, where ε is −0.68 + 4.9i along a, 0.83 + 4.5i along b and −0.23 + 4.7i along c.", "The remaining notes are on the crystal's structure and ground state.", "The crystal lies 81 meV per atom above another structure of this formula, one built by analogy with a form of BaRu₂Ge₂, in space group C2/c."]}, "run_times": {"this_property": ["r²SCAN single point with independent-particle optics (10 atoms, 256 k-points, 148 bands, k·p interpolation between the k-points): 2.2 min on 4 vCPUs (AMD EPYC)."]}}